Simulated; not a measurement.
{"formula": "SnSe", "space_group": "Pnma", "property": "point defect", "of": {"defect": "interstitial Sn"}, "method": {"name": "DD-RSH-CAM supercell at one k-point, with the atoms relaxed from where r²SCAN+rVV10 left them after a search in PBEsol, and corrected for its size, with r²SCAN+rVV10's changes of energy in a larger supercell of 96 atoms", "program": "VASP 6.6.1, with our DFT code for the band gap and the permittivities, our DFT code for the step to the valence-band top and the gap's change on relaxing, and pydefect 0.10.1 for the correction", "known_error": "This sort of defect wasn't checked systematically, but donors' levels deeper than 0.1 eV were 0.4 eV from measured ones on average, and anion vacancies' 0.2 eV; those tests had no larger supercell and no relaxation in the hybrid. Any check of this hybrid's levels against measurement, here or in the notes, used r²SCAN's step from the supercell's highest filled level to the valence-band top. None was repeated with the hybrid's own step, which is used here. That step is calculated in our DFT code, and is taken to be the same in VASP."}, "notes": ["Charges from +4 to 0 were calculated, in a supercell of 48 atoms whose images lie 10.0 Å apart. There, at one mean-value k-point, away from Γ, VASP relaxed 26 defect structures with PBEsol, and then, with r²SCAN+rVV10, the best at each charge that the defect held. A relaxation stops, often at its first step in the second functional, once it is predicted to gain under 4 meV more in the first or 8 meV in the second, and that gain is counted. One that runs out of steps may have up to 50 meV left. The size correction (after Kumagai and Oba) uses a static permittivity of 26 to 37 by axis.", "Only the nearest neighbours are listed, so longer bonds may be left out."], "caution": "Some of these results are doubtful; see the notes after them.", "structure": {"cell": {"a": 11.528, "b": 4.121, "c": 4.577}, "sites": [["Sn", "4c", 0.1179, 0.25, 0.1162], ["Se", "4c", 0.3536, 0.25, 0.0145]], "relaxed_in": "r²SCAN+rVV10", "starting_structure": "a calculated one from the Materials Project"}, "values": {"host_band_gap_eV": 0.97, "stable_charges": [2, 0], "further_charges_may_be_stable": true, "transition_levels": [{"charges": "+2/0", "above_valence_band_eV": 0.73, "below_conduction_band_eV": 0.24}]}, "ground_state": {"method": "r²SCAN+rVV10", "program": "our DFT code", "energy_above_hull_meV_per_atom": 0, "magnetic_order": "none"}, "notes_on_the_results": {"notes": ["VASP then relaxed the perfect cell and five of the defect's structures in DD-RSH-CAM, on the same lattice but without dispersion forces. The perfect cell's atoms moved by up to 0.02 Å, which gained 0.02 eV, and the defect's structures were given the same moves beforehand. The valence-band top is the perfect cell's highest level, moved by DD-RSH-CAM's own step from its k-point to the true top, and the gap of 1.0 eV is DD-RSH-CAM's by our DFT code. These values leave out spin–orbit coupling, which narrows the ground state's gap by 0.03 eV. The step from the perfect cell's highest filled level to the valence-band top is 0.12 eV, by two DD-RSH-CAM runs in our DFT code: the relaxed perfect supercell at its one k-point, and the crystal's own cell on a k-mesh, with its atoms given that part of the supercell's moves which keeps the crystal's symmetry. Having only one k-point shifts that level, usually downwards through the exact exchange, and counting the step from it cancels that error. DD-RSH-CAM's share of exact exchange falls from 100% at short range to 7% at long range, which is the inverse of the crystal's electronic permittivity, and is half way between at 0.4 Å.", "With r²SCAN+rVV10, VASP also relaxed the states that are stable or nearly so in a larger supercell, of 96 atoms whose images lie 14.7 Å apart, and corrected them likewise. That changed their energies by +0.25 eV at +4, +0.03 eV at +3, +0.09 eV at +2, +0.36 eV at +1 and +0.05 eV at 0. DD-RSH-CAM wasn't run in that cell, and its energies at those charges are given the same changes.", "As the Fermi level rises through the gap, the defect's charge goes from +2 to 0. (+2/0) lies 0.73 eV above the valence-band top and 0.24 eV below the conduction-band bottom. It takes more than one electron at once (negative U), and there the charge +1 lies 0.22 eV higher by a hydrogen-like estimate. No negative state was found to be stable in the gap.", "Counting from the valence-band top, the study from r²SCAN+rVV10's energies, in HSE06's gap of 1.0 eV, has (+4/+3) at 0.07 eV; (+3/+2) at 0.18 eV; (+2/0) at 0.59 eV. That puts (+4/+3) 0.97 eV, (+3/+2) 0.87 eV and (+2/0) 0.45 eV below HSE06's conduction-band bottom.", "At a charge of +2, it has 3 Se at 2.67 to 2.76 Å and 2 Sn at 2.92 to 2.99 Å, and one Sn atom has moved 0.9 Å away from it. At a charge of 0, it has 2 Se at 2.76 Å and 3 Sn at 2.87 to 3.09 Å, and one Sn atom has moved 1.3 Å away from it.", "At a charge of +4 it can rearrange, but the best such structure that was found misses being stable by 0.15 eV where it comes nearest: it has 4 Se at 2.55 to 2.61 Å, and 3 Sn atoms have moved 0.8 to 1.0 Å away from it.", "The defect's own relaxation in DD-RSH-CAM gained 0.02 eV at +4, 0.01 eV at +3, 0.34 eV at +2, 0.04 eV at +1 and 0.02 eV at 0.", "No run was made at a negative charge, since the search stops where PBEsol shows no level of the defect's own for more electrons, so such a state isn't ruled out. Not every starting structure settled in the search for a distortion that traps an electron at a charge of +4, so a lower state at a charge of +3 may have been missed.", "The remaining notes are on the crystal's structure and ground state.", "At its size, the gap in r²SCAN+rVV10 is typically 20 to 40% too narrow, by our tests, and can be under half the real one."]}, "run_times": {"this_property": ["Our DFT code, r²SCAN DFPT permittivity and Born charges with their ground state (8 atoms, 100 k-points, 440-point k-mesh for the density and further k-points of its own for the field's response): 3.3 min on 4 vCPUs (AMD EPYC 9R45).", "Our DFT code, RPA@r²SCAN dielectric matrix at one q-point with its ground state (8 atoms, 4 k-points, 907 empty bands, 150 eV screening cutoff): 13 s on 16 vCPUs (AMD EPYC).", "Our DFT code, DD-RSH-CAM single point (8 atoms, 72 k-points): 66 s on 16 vCPUs (AMD EPYC).", "Our DFT code, DD-RSH-CAM's screened stand-in single point with band energies (8 atoms, 72 k-points, bands at 7 k-points): 84 s on 16 vCPUs (AMD EPYC).", "Our DFT code, r²SCAN single point, 2 runs (8 atoms): 13 s (192 k-points) and 19 s (48 k-points) on 4 vCPUs.", "Our DFT code, r²SCAN single point with band energies, 4 runs (8 atoms): from 7 s (96 k-points, bands at 4 k-points) to 11 s (48 k-points, bands at 50 k-points) on 4 vCPUs, summing to 35 s.", "Our DFT code, HSE06 single point with band energies (8 atoms, 72 k-points, bands at 7 k-points): 93 s on 16 vCPUs (AMD EPYC).", "Our DFT code, r²SCAN DFPT Γ-point phonons, permittivity and Born charges with their ground state (8 atoms, 100 k-points, 440-point k-mesh for the density and further k-points of its own for the field's response): 1.7 min on 16 vCPUs (AMD EPYC).", "pydefect, finite-size charge corrections, 31 runs: 2 to 4 s each on 4 vCPUs, summing to 75 s.", "Our DFT code, DD-RSH-CAM single point of the perfect supercell for the step to the valence-band top (48 atoms, 1 k-point): 20 s on 16 vCPUs (Intel Xeon).", "Our DFT code, DD-RSH-CAM single point with band edges, on the relaxed atoms, for the step to the valence-band top (8 atoms, 108 k-points): 14 s on 16 vCPUs (Intel Xeon).", "Our DFT code, DD-RSH-CAM single point with band edges for the step to the valence-band top (8 atoms, 108 k-points): 13 s on 16 vCPUs (Intel Xeon).", "Its runs, timed or not, include those on the perfect crystal, and the semilocal search for the defect's structures."]}}